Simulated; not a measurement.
{"series": "The ions of CoClₙ(tmeda), in the gas", "what_changes": "the number of Cl ligands, n", "about": "These values are gathered from the members' own records, and the series may have further members that aren't given here. A pair of members is compared in the methods that have both. The methods disagree on it if two put it in opposite orders, each by more than any stated margin, and it's otherwise too close to tell if one is within that margin. Signs are counted likewise. A percentage is null where the mean size is within the margin. Agreement between methods doesn't show that they're right.", "quantities": [{"quantity": "the vertical ionisation energy, in eV", "methods_and_checks": ["Single points in PySCF, in a triple-zeta basis with diffuse functions (quadruple zeta for CCSD(T)), on ωB97X-D3(BJ) structures, with a shared spin–orbit shift and, unless the value is vertical, zero-point energy. A member may never have been made. The check that follows covers only the members that are marked as within it. On 24 measured vertical ionisation energies of transition metals' compounds (d⁰ and d¹⁰ halides and oxides, metallocenes and two carbonyls), ωB97M-V is off by a mean of 0.22 eV (2.3%), which passes the limit of 5% that was set beforehand, as do its trends."], "members": [{"member": "Co(tmeda)", "note": "The methods disagree on the spin of Co(tmeda): the doublet is lower in B2GP-PLYP-D3(BJ), by up to 0.25 eV. The relaxed Co(tmeda) is taken as the quartet in every method. The lowest state of Co(tmeda)⁺ at the neutral's structure differs from the neutral's by more than one electron's orbital, so a spectrum's first strong band may be another's. Its own record has more doubts.", "ωB97M-V": 4.46, "PBE0-D3(BJ)": 4.58, "r²SCAN-D4": 4.87, "B2GP-PLYP-D3(BJ)": 4.06}, {"member": "CoCl(tmeda)", "note": "In ωB97M-V, CoCl(tmeda)⁺ at the neutral's structure slid away from the electronic state that it started in.", "ωB97M-V": 5.67, "PBE0-D3(BJ)": 5.52, "r²SCAN-D4": 5.72, "B2GP-PLYP-D3(BJ)": 5.89}, {"member": "CoCl2(tmeda)", "ωB97M-V": 8.23, "PBE0-D3(BJ)": 7.84, "r²SCAN-D4": 7.33, "B2GP-PLYP-D3(BJ)": 8.15}], "agreement": {"margin": 0.05, "all methods": {"on_each_member's_sign": {"agree": 3, "disagree": 0}, "on_each_pair's_order": {"agree": 3, "disagree": 0}}, "PBE0-D3(BJ) against ωB97M-V": {"on_each_member's_sign": {"agree": 3, "disagree": 0}, "on_each_pair's_order": {"agree": 3, "disagree": 0}, "mean_difference": -0.14, "mean_absolute_difference_as_percent_of_the_mean_size": 3.6, "mean_absolute_difference_in_changes_between_members_as_percent_of_their_mean_size": 13.5}, "r²SCAN-D4 against ωB97M-V": {"on_each_member's_sign": {"agree": 3, "disagree": 0}, "on_each_pair's_order": {"agree": 3, "disagree": 0}, "mean_difference": -0.147, "mean_absolute_difference_as_percent_of_the_mean_size": 7.4, "mean_absolute_difference_in_changes_between_members_as_percent_of_their_mean_size": 34.7}, "B2GP-PLYP-D3(BJ) against ωB97M-V": {"on_each_member's_sign": {"agree": 3, "disagree": 0}, "on_each_pair's_order": {"agree": 3, "disagree": 0}, "mean_difference": -0.0867, "mean_absolute_difference_as_percent_of_the_mean_size": 3.8, "mean_absolute_difference_in_changes_between_members_as_percent_of_their_mean_size": 16.4}}}, {"quantity": "the adiabatic ionisation energy, in eV", "methods_and_checks": ["Single points in PySCF, in a triple-zeta basis with diffuse functions (quadruple zeta for CCSD(T)), on ωB97X-D3(BJ) structures, with a shared spin–orbit shift and, unless the value is vertical, zero-point energy. A member may never have been made. Each ion has the lowest form that any start reached. Other isomers weren't searched for, and may lie lower. The check that follows covers only the members that are marked as within it. On 23 measured adiabatic ionisation energies of transition metals' compounds (small oxides, carbonyls, Cp compounds and three monofluorides), ωB97M-V is off by a mean of 0.22 eV (2.9%), which passes the limit of 5% that was set beforehand, as do its trends."], "members": [{"member": "Co(tmeda)", "note": "The methods disagree on the spin of Co(tmeda): the doublet is lower in B2GP-PLYP-D3(BJ), by up to 0.25 eV. The relaxed Co(tmeda) is taken as the quartet in every method. In B2GP-PLYP-D3(BJ), Co(tmeda) slid away from the electronic state that it started in.", "ωB97M-V": 4.28, "PBE0-D3(BJ)": 4.38, "r²SCAN-D4": 4.59, "B2GP-PLYP-D3(BJ)": 3.83}, {"member": "CoCl(tmeda)", "ωB97M-V": 5.49, "PBE0-D3(BJ)": 5.35, "r²SCAN-D4": 5.51, "B2GP-PLYP-D3(BJ)": 5.7}, {"member": "CoCl2(tmeda)", "ωB97M-V": 7.96, "PBE0-D3(BJ)": 7.6, "r²SCAN-D4": 7.1, "B2GP-PLYP-D3(BJ)": 7.86}], "agreement": {"margin": 0.05, "all methods": {"on_each_member's_sign": {"agree": 3, "disagree": 0}, "on_each_pair's_order": {"agree": 3, "disagree": 0}}, "PBE0-D3(BJ) against ωB97M-V": {"on_each_member's_sign": {"agree": 3, "disagree": 0}, "on_each_pair's_order": {"agree": 3, "disagree": 0}, "mean_difference": -0.133, "mean_absolute_difference_as_percent_of_the_mean_size": 3.4, "mean_absolute_difference_in_changes_between_members_as_percent_of_their_mean_size": 12.5}, "r²SCAN-D4 against ωB97M-V": {"on_each_member's_sign": {"agree": 3, "disagree": 0}, "on_each_pair's_order": {"agree": 3, "disagree": 0}, "mean_difference": -0.177, "mean_absolute_difference_as_percent_of_the_mean_size": 6.7, "mean_absolute_difference_in_changes_between_members_as_percent_of_their_mean_size": 31.8}, "B2GP-PLYP-D3(BJ) against ωB97M-V": {"on_each_member's_sign": {"agree": 3, "disagree": 0}, "on_each_pair's_order": {"agree": 3, "disagree": 0}, "mean_difference": -0.113, "mean_absolute_difference_as_percent_of_the_mean_size": 4.3, "mean_absolute_difference_in_changes_between_members_as_percent_of_their_mean_size": 17.9}}}, {"quantity": "the adiabatic electron affinity, in eV", "methods_and_checks": ["Single points in PySCF, in a triple-zeta basis with diffuse functions (quadruple zeta for CCSD(T)), on ωB97X-D3(BJ) structures, with a shared spin–orbit shift and, unless the value is vertical, zero-point energy. A member may never have been made. Each ion has the lowest form that any start reached. Other isomers weren't searched for, and may lie lower. The check that follows covers only the members that are marked as within it. On 36 measured adiabatic electron affinities of transition metals' compounds (mostly oxides and carbonyls, with only two halides), ωB97M-V is off by a mean of 0.20 eV (9.8%), which passes the limit of 12% that was set beforehand, as do its trends."], "members": [{"member": "Co(tmeda)", "note": "Co(tmeda)⁻ has 2 stretched or broken Co–N bonds (4.63, 5.27 Å). Without the long bonds, its pieces are Co (Hirshfeld charge -0.81) and C6H16N2 (Hirshfeld charge -0.19). So this value isn't comparable with an intact ion's. The methods disagree on the spin of Co(tmeda): the doublet is lower in B2GP-PLYP-D3(BJ), by up to 0.25 eV. The relaxed Co(tmeda) is taken as the quartet in every method. In B2GP-PLYP-D3(BJ), Co(tmeda) slid away from the electronic state that it started in.", "ωB97M-V": 0.16, "PBE0-D3(BJ)": 0.17, "r²SCAN-D4": 0.03, "B2GP-PLYP-D3(BJ)": 0.48}, {"member": "CoCl(tmeda)", "note": "The lowest form found of CoCl(tmeda)⁻ doesn't hold its electron in ωB97M-V."}, {"member": "CoCl2(tmeda)", "ωB97M-V": 0.6, "PBE0-D3(BJ)": 0.46, "r²SCAN-D4": 0.62, "B2GP-PLYP-D3(BJ)": 0.72}], "agreement": {"margin": 0.05, "all methods": {"on_each_member's_sign": {"agree": 1, "disagree": 0, "too_close_to_tell": 1}, "on_each_pair's_order": {"agree": 1, "disagree": 0}}, "PBE0-D3(BJ) against ωB97M-V": {"on_each_member's_sign": {"agree": 2, "disagree": 0}, "on_each_pair's_order": {"agree": 1, "disagree": 0}, "mean_difference": -0.065, "mean_absolute_difference_as_percent_of_the_mean_size": 19.7, "mean_absolute_difference_in_changes_between_members_as_percent_of_their_mean_size": 34.1}, "r²SCAN-D4 against ωB97M-V": {"on_each_member's_sign": {"agree": 1, "disagree": 0, "too_close_to_tell": 1}, "on_each_pair's_order": {"agree": 1, "disagree": 0}, "mean_difference": -0.055, "mean_absolute_difference_as_percent_of_the_mean_size": 19.7, "mean_absolute_difference_in_changes_between_members_as_percent_of_their_mean_size": 34.1}, "B2GP-PLYP-D3(BJ) against ωB97M-V": {"on_each_member's_sign": {"agree": 2, "disagree": 0}, "on_each_pair's_order": {"agree": 1, "disagree": 0}, "mean_difference": 0.22, "mean_absolute_difference_as_percent_of_the_mean_size": 57.9, "mean_absolute_difference_in_changes_between_members_as_percent_of_their_mean_size": 45.5}}}, {"quantity": "the peak of the total cross section for ionisation by electrons, in Å²", "methods_and_checks": ["The binary-encounter-Bethe (BEB) model, on PySCF's Hartree–Fock orbitals with its threshold moved to DFT's ionisation energy, or on G₀W₀'s levels from ωB97X-D3(BJ). Both have core potentials beyond Ne. On 1 measured peak cross section of a transition metal's compound, BEB on Hartree–Fock's levels is off by 0.30 Å² (2.0%), but that is too few to judge."], "members": [{"member": "Co(tmeda)", "note": "The methods disagree on the spin of Co(tmeda): the doublet is lower in B2GP-PLYP-D3(BJ), by up to 0.25 eV. The relaxed Co(tmeda) is taken as the quartet in every method. In B2GP-PLYP-D3(BJ), Co(tmeda) slid away from the electronic state that it started in.", "BEB on Hartree–Fock's levels": 24.6, "BEB on G₀W₀'s levels": 29.9}, {"member": "CoCl(tmeda)", "note": "Hartree–Fock's electronic state is only partly like DFT's, so the sum on its levels is rougher than usual.", "BEB on Hartree–Fock's levels": 25.3, "BEB on G₀W₀'s levels": 31.3}, {"member": "CoCl2(tmeda)", "BEB on Hartree–Fock's levels": 28.2, "BEB on G₀W₀'s levels": 31.8}], "agreement": {"BEB on G₀W₀'s levels against BEB on Hartree–Fock's levels": {"on_each_member's_sign": {"agree": 3, "disagree": 0}, "on_each_pair's_order": {"agree": 3, "disagree": 0}, "mean_difference": 4.97, "mean_absolute_difference_as_percent_of_the_mean_size": 19.1, "mean_absolute_difference_in_changes_between_members_as_percent_of_their_mean_size": 66.7}}}, {"quantity": "the mean static electronic polarisability, in Å³", "methods_and_checks": ["ωB97M-V without its VV10 term, in PySCF, with all electrons in x2c-TZVPPall and diffuse functions. The polarisability is the electronic part alone, from the dipole in small static fields. The check that follows covers only the members that are marked as within it. On 16 measured polarisabilities (of hydrides, halides, three metallocenes and OsO4), ωB97M-V is off by a mean of 0.31 Å³ (3.6%), which passes the limit of 6% that was set beforehand, as do its trends."], "members": [{"member": "Co(tmeda)", "note": "The methods disagree on the spin of Co(tmeda): the doublet is lower in B2GP-PLYP-D3(BJ), by up to 0.25 eV. The relaxed Co(tmeda) is taken as the quartet in every method. In B2GP-PLYP-D3(BJ), Co(tmeda) slid away from the electronic state that it started in.", "ωB97M-V": 24.9}, {"member": "CoCl(tmeda)", "ωB97M-V": 20.0}, {"member": "CoCl2(tmeda)", "ωB97M-V": 21.4}]}]}